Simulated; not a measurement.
{"formula": "MgPd2CuGa2", "space_group": "P-3m1", "property": "relaxed structure and formation energy", "method": {"name": "r²SCAN", "program": "dft", "known_error": "On alloys and other crystals with few anions or none in our tests, it missed measured formation enthalpies by 0.05 eV per atom and volumes by 1.5% on average. Its competing phases and elements may have used any of our builds. Put on one zero, their energies agreed within 0.13 meV per atom in nine of ten, but about one magnetic run in fifty ended in another state."}, "notes": ["The hull is built from a list of measured and predicted phases of these elements, in the same method. Most of those were relaxed by a learned potential and then loosely by DFT, which in a few left the potential's cell as it was.", "In our tests the cohesive energies of 22 transition metals missed by 0.4 eV per atom on average, and a compound carries its elements' errors in proportion.", "The states at the Fermi level are averaged over about 0.1 eV.", "Our list of phases has no other structure of this formula, so none was compared."], "structure": {"cell": {"a": 4.34, "c": 5.351}, "sites": [["Mg", "1a", 0, 0, 0], ["Pd", "2d", "1/3", "2/3", 0.2055], ["Cu", "1b", 0, 0, 0.5], ["Ga", "2d", "1/3", "2/3", 0.6872]], "relaxed_in": "r²SCAN", "before_relaxation": {"source": "a calculated one from the Alexandria database", "space_group": "P-3m1", "cell": {"a": 4.406, "c": 5.379}, "sites": [["Mg", "1a", 0, 0, 0], ["Pd", "2d", "1/3", "2/3", 0.2075], ["Cu", "1b", 0, 0, 0.5], ["Ga", "2d", "1/3", "2/3", 0.6928]]}}, "values": {"formation_energy_eV_per_atom": -0.491, "energy_above_hull_meV_per_atom": 38, "cohesive_energy_eV_per_atom": 3.74, "band_gap_eV": 0.0, "states_at_fermi_level_per_eV_per_atom": 0.28, "unenhanced_sommerfeld_coefficient_mJ_per_K2_per_mol_of_atoms": 0.66, "density_g_per_cm3": 8.38, "volume_Å3_per_atom": 14.54, "magnetic_order": "none", "dimensions_of_bonding": 3, "is_polar": false, "nearest_neighbours_Å": {"Pd–Ga": 2.57, "Mg–Cu": 2.68}, "neighbours": {"Mg": "2 Cu at 2.68 Å, 6 Pd at 2.74 Å and 6 Ga at 3.01 Å", "Pd": "5 Ga (3 at 2.57, 1 at 2.58 and 1 at 2.77 Å), 3 Mg at 2.74 Å and 3 Cu at 2.96 Å", "Cu": "2 Mg at 2.68 Å, 6 Ga at 2.70 Å and 6 Pd at 2.96 Å", "Ga": "5 Pd (3 at 2.57, 1 at 2.58 and 1 at 2.77 Å), 3 Cu at 2.70 Å and 3 Mg at 3.01 Å"}, "shortest_distances_of_other_pairs_Å": {"Ga–Ga": 3.21, "Pd–Pd": 3.33}, "lowest_mixture_of_other_formulas": [{"formula": "PdGa", "space_group": "P2_13", "share_of_atoms": 0.444, "formation_energy_eV_per_atom": -0.656, "structure_is_from": "the Materials Project"}, {"formula": "Mg2Cu3Ga", "space_group": "P6_3/mmc", "share_of_atoms": 0.333, "formation_energy_eV_per_atom": -0.238, "structure_is_from": "Alexandria"}, {"formula": "MgPd2Ga", "space_group": "Fm-3m", "share_of_atoms": 0.222, "formation_energy_eV_per_atom": -0.71, "structure_is_from": "the Materials Project"}], "energy_above_that_mixture_meV_per_atom": 38}, "notes_on_the_results": {"notes": ["DFT reaches this structure both by itself and after a learned potential has taken the relaxation's first steps. No distortion of lower symmetry was looked for, except any that an order of spins or orbitals brings, so the crystal may be unstable against one.", "The formation energy is relative to hcp Mg, fcc Pd (ferromagnetic in r²SCAN, unlike the real metal; the moments lower that metal by about 10 meV per Pd atom), fcc Cu and α-Ga.", "No lower state came from starting with parallel spins."]}, "run_times": {"relaxation_and_ground_state": ["The learned potential PET-MAD, first guess at the structure, which DFT may not use (6 atoms): 15 s on 4 vCPUs (AMD EPYC).", "r²SCAN single point, 6 runs (6 atoms): from 7 s (5×5×5 k-mesh, spin-polarised) to 13 s (448 k-points, spin-polarised, light settings) on 4 vCPUs (AMD EPYC), summing to 56 s.", "r²SCAN relaxation, 2 runs (6 atoms): 9 s (144 k-points, 5 steps) and 24 s (525 k-points, 9 steps) on 4 vCPUs (AMD EPYC).", "r²SCAN relaxation (6 atoms, 1,152 k-points, 8 steps): 17 s on 16 vCPUs (AMD EPYC).", "r²SCAN single point with band energies (6 atoms, 486 k-points, bands at 250 k-points): 30 s on 4 vCPUs (AMD EPYC).", "Together these used 13 vCPU-minutes."]}}